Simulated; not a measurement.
{"material": "MgS/Al₀.₆₂₅Ga₀.₃₇₅As on Ge(110)", "family": "junctions between semiconductors of different families", "design": {"substrate": "Ge", "face": "110", "first": "MgS", "second": "Al0.625Ga0.375As"}, "junction": "MgS/Al₀.₆₂₅Ga₀.₃₇₅As on Ge(110)", "substrate": "Ge", "face": "110", "method": "VASP. Each layer is strained to the substrate's lattice and relaxed in r²SCAN+rVV10. Its band edges are HSE06's, plus the shift that spin–orbit coupling gives the valence edge in r²SCAN. A superlattice of the two, relaxed in r²SCAN, lines them up. An alloy's conduction edge is the centre of its lowest unfolded valley. Its valence edge comes from the centre of its cell's three top levels, split again by the standard three-band formula, with its parents' calculated splitting under this strain and the cell's own strength of spin–orbit coupling.", "check_against_measurements": {"summary": "Against 14 measured junctions between families, the barrier for holes missed by 0.38 eV on average and by up to 0.75. Ten have germanium or its tin alloy as one side, six of them from one laboratory, and all ten steps came out too large in size. Only two join a III–V to a II–VI, and both came out about 0.2 eV too small. The other two, with silicon and copper chloride, came out 0.6 eV too small, and silicon-rich layers were left out of these rules after that was seen. Ten were measured on (001), where the offset depends on the interface's make-up, and all were calculated on (110). Barriers for electrons missed by 0.34 on average, their changes were no better than predicting none, and the gaps weren't scored.", "properties": {"barrier for holes": {"bar": "missed, with values 0.38 eV off on average against a bar of 0.34, though its error in a change is 0.17 where predicting no change has 0.49", "least_change_taken_as_resolved": "0.65 eV"}}, "failed": {"barrier for electrons": "an error in a change of 0.34 eV, against a bar of 0.17 and 0.33 for predicting no change"}}, "limits": "The atoms are at rest and the interfaces abrupt. Each layer is taken as coherent and uniform, whether or not it could be grown so. This method's gaps are mostly too small, by up to about 0.3 eV in cubic III–V compounds, 0.5 in cubic II–VI ones and 0.9 in ZnO, so it can close a narrow gap that is really open. Real interfaces between families mix and dope each other, which is left out. Against the centre of the top levels in cells of 256 atoms, in r²SCAN without spin–orbit coupling, an alloy's valence edge was mostly within 0.04 eV, but up to 0.12 too low in alloys of very unlike anions, whose highest, partly localised level lay up to 0.18 above it. The small cell also mixes the valleys, so the conduction edge can lie 0.3 eV above the cell's lowest level, and is then uncertain by about 0.1.", "definition": "A barrier is the step in energy that a carrier meets in passing from the first layer into the second, as the mean of the superlattice's two interfaces. For electrons it is the second layer's conduction edge less the first's, and for holes the first layer's valence edge less the second's.", "barriers_eV": {"HSE06": {"electrons": -0.125, "holes": -2.384}, "HSE06 with spin–orbit coupling": {"electrons": -0.125, "holes": -2.459}}, "alignment_as_calculated": "of type I, with both carriers in the second layer, though its smaller barrier is near enough to zero for the method's error to change the type", "first_layer": {"material": "MgS", "cell": "four atoms", "unstrained_a_by_Vegards_law_A": 5.647, "mean_strain_in_plane_percent": 0.05, "strain_along_growth_axis_percent": -0.14, "mean_tensile_stress_in_plane_GPa": -0.1, "mean_bond_lengths_A": {"Mg–S": 2.445}, "band_gap_eV": {"HSE06": 4.556, "HSE06 with spin–orbit coupling": 4.534}, "HSE06_valleys_above_conduction_edge_eV": {"Γ": [0.0], "X": [0.29, 0.29, 0.29], "Δ": [0.49, 0.49, 0.49], "L": [1.71, 1.71, 1.72, 1.72]}, "r2SCAN_splitting_of_top_two_valence_bands_eV": 0.008, "structure_before_relaxing": {"cell_A": [[3.995, 0.0, 0.0], [0.0, 5.65, 0.0], [0.0, 0.0, 3.992]], "symbols": ["Mg", "S", "Mg", "S"], "positions_A": [[0.0, 0.0, 0.998], [0.0, 1.412, 2.994], [1.998, 2.825, 2.994], [1.998, 4.238, 0.998]]}, "structure_after_relaxing": {"cell_A": [[3.995, 0.0, 0.0], [0.0, 5.65, 0.0], [0.0, 0.0, 3.988]], "symbols": ["Mg", "S", "Mg", "S"], "positions_A": [[-0.0, -0.001, 0.997], [0.0, 1.413, 2.991], [1.998, 2.824, 2.991], [1.998, 4.238, 0.997]]}}, "second_layer": {"material": "Al0.625Ga0.375As", "cell": "one special quasirandom structure of 32 atoms", "unstrained_a_by_Vegards_law_A": 5.66, "mean_strain_in_plane_percent": -0.18, "strain_along_growth_axis_percent": 0.13, "mean_tensile_stress_in_plane_GPa": -0.3, "mean_bond_lengths_A": {"Al–As": 2.449, "Ga–As": 2.45}, "band_gap_eV": {"HSE06": 2.048, "HSE06 with spin–orbit coupling": 1.95}, "HSE06_valleys_above_conduction_edge_eV": {"X": [0.01, 0.01, 0.0], "Δ": [0.1, 0.1, 0.08], "Γ": [0.23], "L": [0.37, 0.38, 0.34, 0.34]}, "splitting_of_top_two_valence_bands_from_its_parents_under_this_strain_eV": 0.015, "small_cells_own_highest_level_above_the_valence_edge_eV": -0.0, "structure_before_relaxing": {"cell_A": [[7.99, 0.0, 0.0], [0.0, 11.3, 0.0], [0.0, 0.0, 8.013]], "symbols": ["Al", "As", "Al", "As", "Al", "As", "Al", "As", "Al", "As", "Al", "As", "Ga", "As", "Ga", "As", "Al", "As", "Al", "As", "Ga", "As", "Al", "As", "Ga", "As", "Al", "As", "Ga", "As", "Ga", "As"], "positions_A": [[0.0, 0.0, 1.002], [0.0, 1.412, 3.005], [1.998, 2.825, 3.005], [1.998, 4.238, 1.002], [0.0, 0.0, 5.008], [0.0, 1.412, 7.011], [1.998, 2.825, 7.011], [1.998, 4.238, 5.008], [0.0, 5.65, 1.002], [0.0, 7.062, 3.005], [1.998, 8.475, 3.005], [1.998, 9.888, 1.002], [0.0, 5.65, 5.008], [0.0, 7.062, 7.011], [1.998, 8.475, 7.011], [1.998, 9.888, 5.008], [3.995, 0.0, 1.002], [3.995, 1.412, 3.005], [5.993, 2.825, 3.005], [5.993, 4.238, 1.002], [3.995, 0.0, 5.008], [3.995, 1.412, 7.011], [5.993, 2.825, 7.011], [5.993, 4.238, 5.008], [3.995, 5.65, 1.002], [3.995, 7.062, 3.005], [5.993, 8.475, 3.005], [5.993, 9.888, 1.002], [3.995, 5.65, 5.008], [3.995, 7.062, 7.011], [5.993, 8.475, 7.011], [5.993, 9.888, 5.008]]}, "structure_after_relaxing": {"cell_A": [[7.99, 0.0, 0.0], [0.0, 11.3, 0.0], [0.0, 0.0, 8.015]], "symbols": ["Al", "As", "Al", "As", "Al", "As", "Al", "As", "Al", "As", "Al", "As", "Ga", "As", "Ga", "As", "Al", "As", "Al", "As", "Ga", "As", "Al", "As", "Ga", "As", "Al", "As", "Ga", "As", "Ga", "As"], "positions_A": [[0.0, -0.001, 0.999], [0.0, 1.412, 3.006], [1.999, 2.828, 3.006], [1.997, 4.236, 1.001], [0.0, 0.003, 5.013], [0.0, 1.415, 7.014], [1.999, 2.828, 7.013], [1.998, 4.236, 5.01], [-0.0, 5.652, 1.005], [0.0, 7.064, 3.006], [1.998, 8.471, 3.006], [1.997, 9.885, 1.004], [-0.0, 5.654, 5.01], [-0.0, 7.061, 7.014], [1.998, 8.475, 7.011], [1.996, 9.886, 5.007], [3.995, -0.003, 0.999], [3.995, 1.411, 3.004], [5.992, 2.828, 3.006], [5.994, 4.236, 1.001], [3.995, -0.002, 5.012], [3.995, 1.414, 7.014], [5.992, 2.828, 7.013], [5.993, 4.236, 5.01], [3.995, 5.652, 1.003], [3.995, 7.063, 3.006], [5.992, 8.471, 3.006], [5.993, 9.885, 1.004], [3.995, 5.652, 5.008], [3.995, 7.061, 7.013], [5.992, 8.475, 7.011], [5.994, 9.886, 5.007]]}}, "superlattice_before_relaxing": {"cell_A": [[7.99, 0.0, 0.0], [0.0, 11.3, 0.0], [0.0, 0.0, 31.981]], "symbols": ["Mg", "S", "Mg", "S", "Mg", "S", "Mg", "S", "Mg", "S", "Mg", "S", "Mg", "S", "Mg", "S", "Mg", "S", "Mg", "S", "Mg", "S", "Mg", "S", "Mg", "S", "Mg", "S", "Mg", "S", "Mg", "S", "Mg", "S", "Mg", "S", "Mg", "S", "Mg", "S", "Mg", "S", "Mg", "S", "Mg", "S", "Mg", "S", "Mg", "S", "Mg", "S", "Mg", "S", "Mg", "S", "Mg", "S", "Mg", "S", "Mg", "S", "Mg", "S", "Al", "As", "Al", "As", "Al", "As", "Al", "As", "Al", "As", "Al", "As", "Ga", "As", "Ga", "As", "Al", "As", "Al", "As", "Ga", "As", "Al", "As", "Ga", "As", "Al", "As", "Ga", "As", "Ga", "As", "Al", "As", "Al", "As", "Al", "As", "Al", "As", "Al", "As", "Al", "As", "Ga", "As", "Ga", "As", "Al", "As", "Al", "As", "Ga", "As", "Al", "As", "Ga", "As", "Al", "As", "Ga", "As", "Ga", "As"], "positions_A": [[7.99, 11.299, 0.997], [7.99, 1.413, 2.991], [1.998, 2.824, 2.991], [1.998, 4.238, 0.997], [7.99, 11.299, 4.984], [7.99, 1.413, 6.978], [1.998, 2.824, 6.978], [1.998, 4.238, 4.984], [7.99, 11.299, 8.972], [7.99, 1.413, 10.966], [1.998, 2.824, 10.966], [1.998, 4.238, 8.972], [7.99, 11.299, 12.96], [7.99, 1.413, 14.953], [1.998, 2.824, 14.953], [1.998, 4.238, 12.96], [7.99, 5.649, 0.997], [7.99, 7.063, 2.991], [1.998, 8.474, 2.991], [1.998, 9.888, 0.997], [7.99, 5.649, 4.984], [7.99, 7.063, 6.978], [1.998, 8.474, 6.978], [1.998, 9.888, 4.984], [7.99, 5.649, 8.972], [7.99, 7.063, 10.966], [1.998, 8.474, 10.966], [1.998, 9.888, 8.972], [7.99, 5.649, 12.96], [7.99, 7.063, 14.953], [1.998, 8.474, 14.953], [1.998, 9.888, 12.96], [3.995, 11.299, 0.997], [3.995, 1.413, 2.991], [5.993, 2.824, 2.991], [5.993, 4.238, 0.997], [3.995, 11.299, 4.984], [3.995, 1.413, 6.978], [5.993, 2.824, 6.978], [5.993, 4.238, 4.984], [3.995, 11.299, 8.972], [3.995, 1.413, 10.966], [5.993, 2.824, 10.966], [5.993, 4.238, 8.972], [3.995, 11.299, 12.96], [3.995, 1.413, 14.953], [5.993, 2.824, 14.953], [5.993, 4.238, 12.96], [3.995, 5.649, 0.997], [3.995, 7.063, 2.991], [5.993, 8.474, 2.991], [5.993, 9.888, 0.997], [3.995, 5.649, 4.984], [3.995, 7.063, 6.978], [5.993, 8.474, 6.978], [5.993, 9.888, 4.984], [3.995, 5.649, 8.972], [3.995, 7.063, 10.966], [5.993, 8.474, 10.966], [5.993, 9.888, 8.972], [3.995, 5.649, 12.96], [3.995, 7.063, 14.953], [5.993, 8.474, 14.953], [5.993, 9.888, 12.96], [0.0, 11.299, 16.949], [0.0, 1.412, 18.956], [1.999, 2.828, 18.957], [1.997, 4.236, 16.951], [0.0, 0.003, 20.964], [0.0, 1.415, 22.965], [1.999, 2.828, 22.963], [1.998, 4.236, 20.961], [7.99, 5.652, 16.955], [0.0, 7.064, 18.956], [1.998, 8.471, 18.956], [1.997, 9.885, 16.954], [7.99, 5.654, 20.96], [7.99, 7.061, 22.965], [1.998, 8.475, 22.961], [1.996, 9.886, 20.957], [3.995, 11.297, 16.949], [3.995, 1.411, 18.955], [5.992, 2.828, 18.957], [5.994, 4.236, 16.951], [3.995, 11.298, 20.963], [3.995, 1.414, 22.964], [5.992, 2.828, 22.963], [5.993, 4.236, 20.961], [3.995, 5.652, 16.953], [3.995, 7.063, 18.956], [5.992, 8.471, 18.956], [5.993, 9.885, 16.954], [3.995, 5.652, 20.959], [3.995, 7.061, 22.963], [5.992, 8.475, 22.962], [5.994, 9.886, 20.957], [0.0, 11.299, 24.964], [0.0, 1.412, 26.971], [1.999, 2.828, 26.972], [1.997, 4.236, 24.967], [0.0, 0.003, 28.979], [0.0, 1.415, 30.98], [1.999, 2.828, 30.978], [1.998, 4.236, 28.976], [7.99, 5.652, 24.97], [0.0, 7.064, 26.971], [1.998, 8.471, 26.971], [1.997, 9.885, 24.969], [7.99, 5.654, 28.975], [7.99, 7.061, 30.98], [1.998, 8.475, 30.977], [1.996, 9.886, 28.972], [3.995, 11.297, 24.964], [3.995, 1.411, 26.97], [5.992, 2.828, 26.972], [5.994, 4.236, 24.967], [3.995, 11.298, 28.978], [3.995, 1.414, 30.98], [5.992, 2.828, 30.978], [5.993, 4.236, 28.976], [3.995, 5.652, 24.968], [3.995, 7.063, 26.971], [5.992, 8.471, 26.971], [5.993, 9.885, 24.969], [3.995, 5.652, 28.974], [3.995, 7.061, 30.978], [5.992, 8.475, 30.977], [5.994, 9.886, 28.972]]}, "superlattice_after_relaxing": {"cell_A": [[7.99, 0.0, 0.0], [0.0, 11.3, 0.0], [0.0, 0.0, 31.981]], "symbols": ["Mg", "S", "Mg", "S", "Mg", "S", "Mg", "S", "Mg", "S", "Mg", "S", "Mg", "S", "Mg", "S", "Mg", "S", "Mg", "S", "Mg", "S", "Mg", "S", "Mg", "S", "Mg", "S", "Mg", "S", "Mg", "S", "Mg", "S", "Mg", "S", "Mg", "S", "Mg", "S", "Mg", "S", "Mg", "S", "Mg", "S", "Mg", "S", "Mg", "S", "Mg", "S", "Mg", "S", "Mg", "S", "Mg", "S", "Mg", "S", "Mg", "S", "Mg", "S", "Al", "As", "Al", "As", "Al", "As", "Al", "As", "Al", "As", "Al", "As", "Ga", "As", "Ga", "As", "Al", "As", "Al", "As", "Ga", "As", "Al", "As", "Ga", "As", "Al", "As", "Ga", "As", "Ga", "As", "Al", "As", "Al", "As", "Al", "As", "Al", "As", "Al", "As", "Al", "As", "Ga", "As", "Ga", "As", "Al", "As", "Al", "As", "Ga", "As", "Al", "As", "Ga", "As", "Al", "As", "Ga", "As", "Ga", "As"], "positions_A": [[7.99, 11.19, 0.995], [7.99, 1.26, 3.026], [1.998, 2.653, 2.981], [1.999, 4.103, 0.977], [7.99, 11.145, 5.005], [7.99, 1.268, 6.992], [1.998, 2.678, 6.967], [1.998, 4.087, 4.967], [7.99, 11.154, 8.985], [7.99, 1.262, 10.987], [1.998, 2.672, 10.946], [1.997, 4.093, 8.96], [7.99, 11.134, 12.976], [7.99, 1.282, 14.98], [2.001, 2.729, 14.953], [1.998, 4.087, 12.925], [7.99, 5.549, 1.008], [7.99, 6.912, 3.03], [1.997, 8.317, 2.969], [1.997, 9.756, 0.977], [7.99, 5.497, 5.009], [7.99, 6.918, 6.995], [1.998, 8.33, 6.968], [1.997, 9.736, 4.968], [7.99, 5.504, 8.987], [7.99, 6.911, 10.99], [1.998, 8.321, 10.948], [1.997, 9.744, 8.962], [7.99, 5.485, 12.981], [7.99, 6.935, 14.982], [2.008, 8.375, 14.959], [1.996, 9.737, 12.927], [3.995, 11.186, 0.996], [3.995, 1.259, 3.025], [5.993, 2.653, 2.981], [5.991, 4.103, 0.977], [3.995, 11.145, 5.005], [3.995, 1.268, 6.993], [5.993, 2.678, 6.967], [5.993, 4.087, 4.967], [3.995, 11.154, 8.985], [3.995, 1.261, 10.987], [5.992, 2.672, 10.946], [5.993, 4.093, 8.96], [3.995, 11.131, 12.975], [3.995, 1.278, 14.98], [5.99, 2.729, 14.953], [5.992, 4.087, 12.925], [3.995, 5.55, 1.009], [3.995, 6.914, 3.03], [5.993, 8.317, 2.969], [5.994, 9.756, 0.977], [3.995, 5.497, 5.008], [3.995, 6.919, 6.994], [5.993, 8.33, 6.968], [5.993, 9.736, 4.968], [3.995, 5.504, 8.985], [3.995, 6.911, 10.984], [5.992, 8.321, 10.948], [5.993, 9.744, 8.962], [3.995, 5.492, 12.981], [3.995, 6.934, 14.97], [5.982, 8.375, 14.959], [5.994, 9.737, 12.927], [-0.0, 11.381, 16.98], [0.0, 1.572, 18.927], [1.996, 2.995, 18.964], [1.986, 4.348, 16.944], [-0.0, 0.164, 20.944], [0.0, 1.57, 22.951], [1.999, 2.983, 22.974], [1.997, 4.39, 20.973], [7.99, 5.743, 16.984], [0.0, 7.228, 18.93], [1.995, 8.647, 18.956], [1.998, 10.008, 16.942], [7.99, 5.811, 20.943], [7.99, 7.216, 22.952], [1.998, 8.632, 22.966], [1.994, 10.042, 20.965], [3.995, 11.382, 16.985], [3.995, 1.578, 18.929], [5.994, 2.995, 18.964], [6.005, 4.348, 16.944], [3.995, 11.456, 20.945], [3.995, 1.569, 22.953], [5.992, 2.983, 22.974], [5.993, 4.39, 20.973], [3.995, 5.703, 17.032], [3.995, 7.233, 18.941], [5.995, 8.647, 18.956], [5.992, 10.008, 16.941], [3.995, 5.807, 20.948], [3.995, 7.218, 22.952], [5.993, 8.632, 22.966], [5.996, 10.042, 20.965], [0.0, 11.456, 24.952], [0.0, 1.566, 26.957], [1.999, 2.983, 26.99], [1.996, 4.388, 24.98], [-0.0, 0.187, 28.98], [-0.0, 1.536, 30.997], [1.999, 2.906, 30.955], [1.998, 4.39, 29.004], [7.99, 5.806, 24.957], [0.0, 7.219, 26.954], [1.998, 8.629, 26.979], [1.997, 10.042, 24.975], [7.99, 5.814, 28.958], [7.99, 7.161, 30.987], [1.999, 8.536, 30.892], [1.993, 10.057, 28.982], [3.995, 11.452, 24.952], [3.995, 1.567, 26.955], [5.992, 2.983, 26.99], [5.995, 4.388, 24.98], [3.995, 11.477, 28.974], [3.995, 1.531, 30.999], [5.991, 2.906, 30.955], [5.992, 4.39, 29.004], [3.995, 5.805, 24.956], [3.995, 7.219, 26.956], [5.993, 8.629, 26.979], [5.993, 10.042, 24.975], [3.995, 5.814, 28.957], [3.995, 7.161, 30.987], [5.992, 8.536, 30.892], [5.997, 10.057, 28.982]]}, "run_times": ["r²SCAN+rVV10 relaxation of a strained layer in VASP, 2 runs (4 to 32 atoms): 58 to 531 s each on 16 vCPUs (AMD EPYC, Intel Xeon).", "r²SCAN and HSE06 levels of a strained layer in VASP, 2 runs (4 to 32 atoms): 86 to 722 s each on 16 vCPUs (AMD EPYC, Intel Xeon).", "r²SCAN levels of a strained layer, without and with spin–orbit coupling, in VASP, 2 runs (4 to 32 atoms): 33 to 368 s each on 16 vCPUs (Intel Xeon).", "r²SCAN relaxation of the superlattice in VASP (128 atoms): 1,746 s on 60 vCPUs (Intel Xeon)."]}